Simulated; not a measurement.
{"formula": "La3Ga5SnO14", "space_group": "P321", "property": "lattice thermal conductivity", "of": {"temperature_K": 300}, "method": {"name": "harmonic phonons by finite displacements in r²SCAN", "program": "Our DFT code for the forces and phonopy 4.13 for the interpolation, with our own scripts for the force constants and sums", "known_error": "In our tests of r²SCAN, 11 of 136 crystals with a measured structure had an imaginary mode, and in 7 crystals whose lowest mode was at 20i to 73i cm⁻¹, VASP's lay within 9 cm⁻¹ of it."}, "notes": ["The values leave out spin–orbit coupling.", "The remaining notes are on the crystal's structure and ground state.", "The gap in r²SCAN is typically 20 to 30% too narrow, by our tests."], "caution": "Some of these results are doubtful; see the notes after them.", "structure": {"cell": {"a": 8.281, "c": 5.167}, "sites": [["La", "3e", 0.4279, 0, 0], ["Ga", "2d", "1/3", "2/3", 0.4697], ["Ga", "3f", 0.7558, 0, 0.5], ["Sn", "1a", 0, 0, 0], ["O", "2d", "1/3", "2/3", 0.8191], ["O", "6g", 0.0828, 0.2266, 0.7585], ["O", "6g", 0.147, 0.6886, 0.3049]], "relaxed_in": "r²SCAN", "starting_structure": "a measured one from the Crystallography Open Database"}, "values": {"conductivity_W_per_m_K": null}, "ground_state": {"method": "r²SCAN", "program": "our DFT code", "energy_above_hull_meV_per_atom": 0, "magnetic_order": "none"}, "notes_on_the_results": {"notes": ["No conductivity was calculated, since the Boltzmann equation needs every phonon to be real.", "There are imaginary modes at 1 of the 4 wavevectors that were calculated. The lowest calculated mode is 20i cm⁻¹ at Γ. It has 64% of its kinetic energy on O and 27% on La. O moves furthest. So the crystal would probably distort at 0 K, unless zero-point motion prevents it. Heat can make such a structure stable, which harmonic phonons can't show."]}, "run_times": {"this_property": ["Our DFT code, r²SCAN single point (23 atoms, 72 k-points): 21 s on 4 vCPUs (AMD EPYC).", "Our DFT code, r²SCAN single point, 109 runs: from 16 s (23 atoms, 72 k-points) to 48 s (46 atoms, 36 k-points) on 16 vCPUs (AMD EPYC), summing to 61 min.", "Our DFT code, r²SCAN DFPT permittivity and Born charges with their ground state (23 atoms, 36 k-points, further k-points of its own for the field's response): 46 s on 4 vCPUs (AMD EPYC 9R45).", "phonopy, phonon spectrum and thermal properties from given force constants (23 atoms): 6 s on 4 vCPUs (AMD EPYC).", "phonopy, phonon density of states from given force constants (23 atoms): 4 s on 4 vCPUs (AMD EPYC).", "Together these used 16 vCPU-hours."]}}